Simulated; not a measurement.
{"formula": "LiAgPtCl6", "space_group": "P-31c", "property": "refractive index and optical absorption", "method": {"name": "r²SCAN by independent particles, moved to HSE06's gap, without excitons, local fields, phonons or spin–orbit coupling", "program": "dft", "known_error": "In our tests on 54 crystals with direct gaps over 1.2 eV, it missed the refractive index measured below the gap by 3% on average, while Abbe numbers were about a quarter too high, and absorption near the edge was often only half the measured."}, "notes": ["If p, d or f levels of Pt form a band edge, spin–orbit coupling mixes them, which can brighten a weak or forbidden transition, though not one that parity forbids.", "If this gap lies between the filled and the empty d levels of Pt, excitations within that shell can absorb light far below it.", "The onsets share the error of HSE06's gap. We have no test on such crystals, and in our tests on nine compounds of Pd, Pt or Ir without moments, none an oxide, fluoride or chloride, HSE06 missed the measured gap by 0.3 eV on average, either way.", "Coordinates of k are in the reciprocal axes of the conventional cell.", "The remaining notes are on the crystal's structure and ground state.", "r²SCAN puts Cu's and Ag's filled d levels too high, so such a compound's gap is typically 1 to 2 eV too narrow, and can close."], "values": {"refractive_index_at_long_wavelengths": 2.25, "electronic_permittivity": 5.05, "refractive_index_at_589_nm": 2.52, "refractive_index_at_589_nm_by_polarisation": {"across c": 2.49, "along c": 2.56}, "birefringence_at_long_wavelengths": 0.028, "birefringence_at_589_nm": 0.066, "abbe_number": null, "onset_of_direct_absorption_at_1_per_μm_eV": 2.65, "onset_above_band_gap_eV": 0.14, "onset_of_direct_absorption_at_10_per_μm_eV": 2.73, "direct_absorption_at_589_nm_per_μm": 0, "efficiency_of_an_ideal_solar_cell_0.5_μm_thick_by_direct_absorption_percent": 9.5}, "structure": {"cell": {"a": 6.262, "c": 11.66}, "sites": [["Li", "2c", "1/3", "2/3", 0.25], ["Ag", "2b", 0, 0, 0], ["Pt", "2d", "2/3", "1/3", 0.25], ["Cl", "12i", 0.0227, 0.3667, 0.6339]], "relaxed_in": "r²SCAN", "starting_structure": "a calculated one from the Alexandria database"}, "ground_state": {"method": "r²SCAN", "program": "dft", "energy_above_hull_meV_per_atom": 17, "magnetic_order": "none"}, "notes_on_the_results": {"notes": ["Every transition is moved up by 0.97 eV, which makes the least direct gap 2.58 eV, as in HSE06. The band gap in HSE06 is 2.51 eV, and without phonons nothing is absorbed between the two.", "The transition across r²SCAN's least direct gap, at a point near k = (0.61, −0.26, 0.32), is weak: its Kane energy 2|p|²/m is 0.01 eV, as a mean over polarisations (0.02 across c and 0.00 along c). The first transition at that point whose mean Kane energy is 1 eV or more lies 2.08 eV higher.", "The polarisations' onsets lie close together: their spread, from where one reaches 1 per μm to where all do, is 0.02 eV.", "Up to 10 eV, the mean ε₂, smoothed by 0.1 eV, has peaks of 7.9 at 2.9 eV, 5.3 at 4.3 eV, 5.8 at 6.5 eV and 1.5 at 7.9 eV.", "The mean index rises by 0.4670 from 656 to 486 nm, for an Abbe number of 3.3, which doesn't count, since the crystal absorbs at or near those wavelengths.", "Sunlight (AM1.5G) offers 6.1 mA/cm² above the band gap of 2.51 eV, of which a film 500 nm thick on a mirror, with no reflection at its front, absorbs 4.7 by direct transitions. With only the radiative loss of a perfect absorber with that gap, a film's efficiency would be 9.5%."]}, "run_times": {"this_property": ["HSE06 single point with band energies (18 atoms, 32 k-points, bands at 4 k-points): 40 s on 16 vCPUs (Intel Xeon).", "r²SCAN single point with independent-particle optics (18 atoms, 48 k-points, 167 bands, k·p interpolation between the k-points): 2.0 min on 4 vCPUs (Intel Xeon).", "r²SCAN single point with independent-particle optics (18 atoms, 48 k-points, 1 k-point for the optics, 40 empty bands): 36 s on 4 vCPUs (Intel Xeon).", "Together these used 21 vCPU-minutes."]}}